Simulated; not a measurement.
{"series": "Capture at the levels of H_i in SiGe, ordered as zinc blende (the real alloy is random)", "what_changes": "the charge", "about": "These values are gathered from the members' own records, and the series may have further members that aren't given here. A pair of members is compared in the methods that have both. The methods disagree on it if two put it in opposite orders, each by more than any stated margin, and it's otherwise too close to tell if one is within that margin. Signs are counted likewise. A percentage is null where the mean size is within the margin. Agreement between methods doesn't show that they're right.", "quantities": [{"quantity": "the level above the valence band, in eV", "methods_and_checks": ["DFT, in supercells of 120 to 224 sites, with the screened hybrid HSE06, r²SCAN with 1/ε∞ of exact exchange (DD-r²SCAN), the middle-range hybrid HISS and plain r²SCAN. Each has its own band edges and its own curves, along the line between the two charges' minima. A small v is a vacancy. HSE06's levels passed their lab check, missing 55 measured ones, mostly in Si, Ge and GaN, by 0.13 eV on average (10% of the gap), while HISS's and r²SCAN's failed it. HSE06's differences within a host missed by 0.14 eV, nearly their own mean size, its only three in oxides were about 0.4 eV too shallow, and no gate oxide or silicon nitride was checked."], "members": [{"member": "(+1/0)", "note": "0 is never the stable charge. Its own record has further notes.", "HSE06": 0.84, "DD-r²SCAN": 0.77, "HISS": 1.06, "r²SCAN": 0.57}, {"member": "(0/-1)", "note": "0 is never the stable charge.", "HSE06": 0.18, "DD-r²SCAN": 0.19, "HISS": 0.36, "r²SCAN": 0.04}], "agreement": {"margin": 0.03, "all methods": {"on_each_member's_sign": {"agree": 2, "disagree": 0}, "on_each_pair's_order": {"disagree": 0}}, "DD-r²SCAN against HSE06": {"on_each_member's_sign": {"agree": 2, "disagree": 0}, "on_each_pair's_order": {"disagree": 0}, "mean_difference": -0.03, "mean_absolute_difference_as_percent_of_the_mean_size": 7.8, "mean_absolute_difference_in_changes_between_members_as_percent_of_their_mean_size": 12.1}, "HISS against HSE06": {"on_each_member's_sign": {"agree": 2, "disagree": 0}, "on_each_pair's_order": {"disagree": 0}, "mean_difference": 0.2, "mean_absolute_difference_as_percent_of_the_mean_size": 39.2, "mean_absolute_difference_in_changes_between_members_as_percent_of_their_mean_size": 6.1}, "r²SCAN against HSE06": {"on_each_member's_sign": {"agree": 2, "disagree": 0}, "on_each_pair's_order": {"disagree": 0}, "mean_difference": -0.205, "mean_absolute_difference_as_percent_of_the_mean_size": 40.2, "mean_absolute_difference_in_changes_between_members_as_percent_of_their_mean_size": 19.7}}}, {"quantity": "the mean of the two charges' relaxation energies, in eV", "methods_and_checks": ["DFT, in supercells of 120 to 224 sites, with the screened hybrid HSE06, r²SCAN with 1/ε∞ of exact exchange (DD-r²SCAN), the middle-range hybrid HISS and plain r²SCAN. Each has its own band edges and its own curves, along the line between the two charges' minima. A small v is a vacancy. These missed their lab check: 20 in HSE06, mostly in GaN, were too large by 0.17 eV on average (53% of their mean), as an offset and not a factor, though changes within a host were good to 28%."], "members": [{"member": "(+1/0)", "note": "0 is never the stable charge. Its own record has further notes.", "HSE06": 0.07, "DD-r²SCAN": 0.06, "HISS": 0.1, "r²SCAN": 0.05}, {"member": "(0/-1)", "note": "0 is never the stable charge. r²SCAN's rests on an extended curve.", "HSE06": 0.12, "DD-r²SCAN": 0.11, "HISS": 0.22, "r²SCAN": 0.06}], "agreement": {"margin": 0.03, "all methods": {"on_each_member's_sign": {"agree": 2, "disagree": 0}, "on_each_pair's_order": {"agree": 0, "disagree": 0}}, "DD-r²SCAN against HSE06": {"on_each_member's_sign": {"agree": 2, "disagree": 0}, "on_each_pair's_order": {"disagree": 0}, "mean_difference": -0.01, "mean_absolute_difference_as_percent_of_the_mean_size": 10.5, "mean_absolute_difference_in_changes_between_members_as_percent_of_their_mean_size": 0.0}, "HISS against HSE06": {"on_each_member's_sign": {"agree": 2, "disagree": 0}, "on_each_pair's_order": {"disagree": 0}, "mean_difference": 0.065, "mean_absolute_difference_as_percent_of_the_mean_size": 68.4, "mean_absolute_difference_in_changes_between_members_as_percent_of_their_mean_size": 140.0}, "r²SCAN against HSE06": {"on_each_member's_sign": {"agree": 2, "disagree": 0}, "on_each_pair's_order": {"agree": 0, "disagree": 0}, "mean_difference": -0.04, "mean_absolute_difference_as_percent_of_the_mean_size": 42.1, "mean_absolute_difference_in_changes_between_members_as_percent_of_their_mean_size": 80.0}}}, {"quantity": "the classical barrier to capturing an electron, in eV, where the level is in the gap and the curves give one under 2.5", "methods_and_checks": ["DFT, in supercells of 120 to 224 sites, with the screened hybrid HSE06, r²SCAN with 1/ε∞ of exact exchange (DD-r²SCAN), the middle-range hybrid HISS and plain r²SCAN. Each has its own band edges and its own curves, along the line between the two charges' minima. A small v is a vacancy. These missed their lab check: half of 16 in HSE06 were 0.12 to 2.3 eV where the measured activation energy is under 0.09, so a high one doesn't show that the real capture is slow."], "members": [{"member": "(+1/0)", "note": "0 is never the stable charge. Its own record has further notes. HSE06's, HISS's and r²SCAN's rest on an extended curve."}, {"member": "(0/-1)", "note": "0 is never the stable charge. HSE06's, DD-r²SCAN's, HISS's and r²SCAN's rest on an extended curve."}]}, {"quantity": "the classical barrier to capturing a hole, in eV, where the level is in the gap and the curves give one under 2.5", "methods_and_checks": ["DFT, in supercells of 120 to 224 sites, with the screened hybrid HSE06, r²SCAN with 1/ε∞ of exact exchange (DD-r²SCAN), the middle-range hybrid HISS and plain r²SCAN. Each has its own band edges and its own curves, along the line between the two charges' minima. A small v is a vacancy. These missed their lab check: half of 16 in HSE06 were 0.12 to 2.3 eV where the measured activation energy is under 0.09, so a high one doesn't show that the real capture is slow."], "members": [{"member": "(+1/0)", "note": "0 is never the stable charge. Its own record has further notes. HISS's rests on an extended curve."}, {"member": "(0/-1)", "note": "0 is never the stable charge. HSE06's, DD-r²SCAN's and r²SCAN's rest on an extended curve.", "HSE06": 0.02, "DD-r²SCAN": 0.03, "r²SCAN": 0.0}]}]}